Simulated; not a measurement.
{"formula": "CoPdP", "space_group": "P4/nmm", "property": "pair of antisites", "of": {"defect": "Co and Pd on each other's sites", "charge": 0}, "method": {"name": "r²SCAN supercell, relaxed in a fixed cell", "program": "dft", "known_error": "It wasn't checked against measurement; in our tests larger cells changed it by up to 0.52 eV, and may change it by more where the two atoms aren't neighbours or leave their sites."}, "notes": ["Two nearby atoms of unlike elements, from among Co and Pd, were exchanged in a supercell of 60 atoms that repeats every 9.9 Å, and all atoms were relaxed in the fixed cell."], "values": {"energy_to_exchange_two_nearby_atoms_eV": 1.75}, "structure": {"origin_choice": 2, "cell": {"a": 3.584, "c": 5.801}, "sites": [["Co", "2a", 0.75, 0.25, 0], ["Pd", "2c", 0.25, 0.25, 0.3808], ["P", "2c", 0.25, 0.25, 0.7806]], "relaxed_in": "r²SCAN", "starting_structure": "a calculated one from the Materials Project"}, "ground_state": {"method": "r²SCAN", "program": "dft", "energy_above_hull_meV_per_atom": 0, "magnetic_order": "none"}, "notes_on_the_results": {"notes": ["The pair is Co–Pd (2.84 Å), whose exchange takes 1.75 eV.", "The mean distance to the atoms that were nearest to each site goes from 2.20 to 2.34 Å with Pd on Co's site (4 P) and from 2.32 to 2.18 Å with Co on Pd's site (1 P).", "The exchanged atoms' moments: Co −1.1 μB, against +0.0 on its own site. Each is counted in a sphere whose size follows the atom's shortest bond, so part of a change can come from that. It has a moment of 0.19 μB.", "A learned potential (PET-OMat) gave DFT its first guess, and found no other low minimum by pushing the atoms around this pair, leaving aside any in which it goes back."]}, "run_times": {"this_property": ["The learned potential PET-OMat, relaxations of a supercell with an antisite pair (60 atoms, 1 defect position): 31 s on 16 vCPUs (AMD EPYC).", "r²SCAN relaxation in a fixed cell, 3 runs (60 atoms, 3×3×3 k-mesh): from 73 s (4 steps) to 3.9 min (spin-polarised, 5 steps) on 16 vCPUs (AMD EPYC), summing to 6.5 min.", "r²SCAN single point, 2 runs (60 atoms, spin-polarised): 2.8 min (3×3×3 k-mesh) and 10 min (192 k-points) on 16 vCPUs (AMD EPYC).", "r²SCAN single point, 2 runs (6 atoms): 8 s (270 k-points) and 25 s (1,920 k-points) on 4 vCPUs (AMD EPYC).", "Together these used 5.4 vCPU-hours.", "Its runs, timed or not, include those on the perfect crystal."]}}